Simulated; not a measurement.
{"formula": "TaPd6Cu", "space_group": "P4/mmm", "property": "optical response and colour of a metal", "method": {"name": "r²SCAN", "program": "dft", "known_error": "In our tests on 21 metals, its reflectance near 633 nm missed the measured one by 4 percentage points in the median, but by 19 to 28 in copper, TiN and AuAl₂, and in an earlier test by 38 in VN."}, "notes": ["The spectrum is that of independent particles, without local fields or spin–orbit coupling. The free electrons' damping isn't calculated, but taken as 0.1 eV. The transitions between bands are smeared by 0.1 eV, and their lifetimes, which would smooth peaks and dips, are left out.", "A reflectance is a flat surface's at normal incidence, and the colour is that of its mirror reflection in daylight. They and ε are means over polarisations. The film is free-standing and has that mean ε, and the sunlight is AM1.5G. The sphere is far smaller than the wavelength, and a value for a range is a mean over photon energy.", "The lowest plasmon is taken as the first energy at which ε₁ rises through zero with an ε₂ under 2, or under 5 if that zero is sharp. The strongest peak of energy loss can lie far higher. Over 8 eV ε₁ often grazes zero, so the plasmon can be many eV wide, and another zero could have counted. Its energy hasn't been tested against measurement."], "caution": "The crystal's structure or ground state is in some doubt; see the notes after the results.", "structure": {"cell": {"a": 3.904, "c": 7.73}, "sites": [["Ta", "1a", 0, 0, 0], ["Pd", "1c", 0.5, 0.5, 0], ["Pd", "1d", 0.5, 0.5, 0.5], ["Pd", "4i", 0, 0.5, 0.2478], ["Cu", "1b", 0, 0, 0.5]], "relaxed_in": "r²SCAN", "starting_structure": "a calculated one from the Alexandria database"}, "values": {"unscreened_plasma_energy_of_free_electrons_eV": 4.39, "least_unscreened_plasma_energy_over_polarisations_eV": 3.37, "polarisation_of_plasmon_and_onset": "across c", "lowest_plasmon_eV": 22.17, "interband_onset_eV": null, "reflectance_percent": {"450 nm": 62, "550 nm": 65, "633 nm": 64, "650 nm": 63}, "permittivity_at_633_nm": {"ε1": 7.7, "ε2": 44}, "interband_ε2": {"0.5 eV": 28, "0.75 eV": 18, "1 eV": 22, "1.25 eV": 27, "1.5 eV": 33, "2 eV": 44, "3 eV": 18, "5 eV": 6.0}, "colour_CIELAB": {"L*": 84, "a*": -2, "b*": 2, "C*": 3}, "sunlight_absorbed_by_an_opaque_piece_percent": 39, "daylight_through_a_10_nm_film_percent": 11, "width_of_hyperbolic_range_eV": 0.0, "absorption_of_a_small_sphere_in_water_um2_per_um3": {"400 to 700 nm": 9.9, "700 to 1350 nm": 3.3}, "mean_interband_ε2_from_800_to_2500_nm": 24}, "ground_state": {"method": "r²SCAN", "program": "dft", "energy_above_hull_meV_per_atom": 5, "magnetic_order": "none"}, "notes_on_the_results": {"notes": ["The free electrons' plasma energy is 4.39 eV (4.8 across c and 3.4 along c). The plasmon is given for light polarised across c, where the crystal conducts best. That polarisation's ε₁ first rises through zero at 0.88 eV, but with an ε₂ of 16 that is too damped to count as a plasmon. The lowest zero that is sharp, or has little loss, is the plasmon at 22.17 eV.", "Up to 8 eV, the mean ε₂ of the transitions between bands has a local peak of 44 at 2.0 eV. For light polarised across c, the ε₂ of the transitions between bands is already over 1 at 0.3 eV, the lowest energy that is looked at, so no onset is given. A clear window, in which it stays under 1 just above the plasmon, is looked for only where the plasmon lies under 5 eV.", "At 633 nm, depending on the polarisation, it reflects 63% across c and 65% along c, a contrast of 2 points.", "The absorption of a small sphere of it in water has no strong, clear peak between 0.5 and 5 eV, but rises to 89 μm² per μm³ by 5 eV. The sphere's plasmon needs ε₁ near −3.5 and a small ε₂.", "From 0.61 eV to 0.87 eV, ε₁ is negative for one polarisation and positive for another. But to count as hyperbolic it has to be larger in size than ε₂ in both, and no such range is 0.05 eV wide. Within that stretch it comes nearest at 0.81 eV, where ε is −8.1 + 16i across c and 15 + 30i along c.", "The remaining notes are on the crystal's structure and ground state.", "The crystal lies 5 meV per atom above another structure of this formula, one built by analogy with a form of TiPd₆Cu, in space group P4/mmm too but with its atoms arranged differently."]}, "run_times": {"this_property": ["r²SCAN single point with independent-particle optics (8 atoms, 486 k-points, 143 bands, k·p interpolation between the k-points): 2.0 min on 4 vCPUs (AMD EPYC)."]}}